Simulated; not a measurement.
{"step": "WO2Cl* → WO2* + Cl*", "face": "tetragonal WSi₂(112)", "about": "Part of a network of reactions for the thermal atomic layer deposition of WSi2 on itself. The slab was cut from the crystal at rev-vdW-DF2's lattice (a = 3.226, c = 7.858 Å), and is 8.4 Å thick, with its lowest 57% of atoms held and Si outermost. In rev-vdW-DF2 it had the lowest surface energy of 19 endings of 9 low-index faces that aren't polar, each in its smallest cell, at chemical potentials midway between those of the film's equilibria with its two neighbouring solids. In rev-vdW-DF2's tests of this slab with Cl, CO and an adatom, a finer k-mesh than the energies' moved an energy of adsorption by up to 0.005 eV (0.3%), a wider cell (where the site was the same) by 0.04 eV (2.4%), and more held layers by 0.09 eV (5.5%), where the percentages are of those energies' mean size. Its outer atoms shift off their symmetric places, in patterns that lie within 0.02 eV a cell of one another. The film is taken to be this form of the crystal, though it may grow in another, or be amorphous.", "method": "Plane-wave PAW DFT in our DFT code. rev-vdW-DF2 made the structures and vibrations, from starts that learned potentials proposed, and r²SCAN+rVV10, optB88-vdW and RPBE are single points on those structures. optB88-vdW is close kin to rev-vdW-DF2, so their agreement shows little, and RPBE has no dispersion, so it binds large fragments too weakly. A star marks what is adsorbed. Each fragment is alone in its cell on a clean face, where a film that grows is crowded and rough. Energies are electronic, with no zero-point energy unless they say so. The slab is W24Si60, with its lowest 48 atoms held, in a cell of 1.24 nm² by 25 Å, with a dipole correction. Its k-mesh is 2×2 shifted for structures and 3×3 for energies, which are extrapolated from a Gaussian smearing of 0.2 eV. Each energy had a search for lower electronic states. rev-vdW-DF2's also tested for a magnet, and the other methods have spin only where it found one. Wavenumbers are with the slab held still, so by the reduced mass the stretch of a bond to one of its atoms is too low, by up to about half where that atom is much the lighter. Reactants and products are each at their lowest found, and apart, from runs that aren't among those timed here. Atoms count as bonded within 1.22 times the sum of their covalent radii plus 0.1 Å, and hollows of different stacking aren't told apart.", "search": "The learned potential PET-MAD began 18 scans and 40 guesses with the bonds half made, and refined the lowest, which it also tried at 24 other places. Another learned potential climbed from 32 copies of the lowest tops. DFT tried 4 of the lowest paths, and a lower one may exist. Moves between sites and conformers are taken to be faster than the step. One calculator jumped between all these structures, which is the likely cause of any warning on its trajectory's energy.", "known_errors": ["Against 15 barriers of small molecules on Ru, Rh, Ir and NiAl, derived from measurements (three are those of functionals that match molecular beams, one of them RPBE), the mean absolute error was 0.41 eV (46% of the mean size) in rev-vdW-DF2, 0.50 (55%) in r²SCAN+rVV10, 0.35 (39%) in optB88-vdW and 0.16 (18%) in RPBE. On average rev-vdW-DF2 put the 7 from the gas 0.56 eV (77%) too low, the 5 splittings on the surface 0.29 eV (31%) too low and the 3 recombinations 0.28 eV (22%) too high. In rev-vdW-DF2, 29 differences between them of over 0.2 eV (0.87 on average) were 58% off, and 86% had the right sign. So rev-vdW-DF2 missed our pass mark (0.2 eV and 25%, with differences under 50% off and 85% right in sign). RPBE met it. Trends between faces are barely tested. No measured case had a halogen, a precursor or a large ligand, or was on Mo or a silicide.", "In all 26 whole reactions that were checked against tabulated enthalpies (of metal halides, carbonyls and RuO₄), all four methods put the way from the gaseous precursor to the film too far uphill, by a mean 1.6 to 1.9 eV a molecule (47% to 57% of the mean size). Their spread doesn't show this error, and how it's shared among the steps is unknown.", "A random 162 steps were searched again on PET-MAD alone, about three times as hard and from another seed. In rev-vdW-DF2 its top was over 0.1 eV lower (about 14% of a typical barrier) in 24, and that much higher in 11. Only 10 of the lower ones were converged saddles that lead to the products, and those were at most 0.5 eV lower.", "As a test of the program alone, VASP made r²SCAN+rVV10 single points on the same structures for 1099 steps of smaller fragments without spin. Its barriers differed from our DFT code's by a mean 0.004 eV (0.6% of their mean size), and by at most 0.03."], "outcome": "The top is a saddle that was converged on DFT's forces, with a negative curvature along its mode. DFT relaxations from its two sides gave the structures before and after it. Those could stop at 0.05 eV/Å, so either may be a shelf and no true minimum.", "top_above_the_reactants_eV": {"rev-vdW-DF2": 0.35, "r²SCAN+rVV10": 0.41, "optB88-vdW": 0.27, "RPBE": 0.43, "range": "0.16 eV, 44% of their mean size (0.14 eV without RPBE)"}, "reaction_energy_eV": {"rev-vdW-DF2": -0.09, "r²SCAN+rVV10": -0.09, "optB88-vdW": -0.08, "RPBE": -0.17, "range": "0.09 eV, 84% of their mean size (0.01 eV without RPBE)", "signs": "agree"}, "rates": {"about": "By transition-state theory, at kT/h over the highest in free energy of the top and the two sides, with no tunnelling, diffusion or count of equivalent paths. Where two fragments meet, a constant is per site, and is to be multiplied by both coverages. The adsorbate's atoms vibrate harmonically on a rigid slab, with imaginary modes and those under 50 cm⁻¹ raised to that, which understates the entropy of what is loosely bound.", "°C": [200, 300, 400], "forward": {"rev-vdW-DF2_zero_point_change_to_the_top_eV": -0.01, "rev-vdW-DF2_prefactor_over_the_top_at_300_°C_per_s": "1.4e+12", "log10_rate_constant_per_s": {"rev-vdW-DF2": [8.5, 9.1, 9.6], "r²SCAN+rVV10": [7.8, 8.6, 9.1], "optB88-vdW": [9.3, 9.8, 10.1], "RPBE": [7.6, 8.4, 9.0], "range": [1.7, 1.4, 1.1], "range_without_RPBE": [1.5, 1.2, 1.0]}}, "backward": {"rev-vdW-DF2_zero_point_change_to_the_top_eV": 0.0, "rev-vdW-DF2_prefactor_over_the_top_at_300_°C_per_s": "1.1e+12", "log10_rate_constant_per_s": {"rev-vdW-DF2": [7.3, 8.2, 8.7], "r²SCAN+rVV10": [6.6, 7.6, 8.2], "optB88-vdW": [8.3, 8.9, 9.4], "RPBE": [5.6, 6.7, 7.5], "range": [2.7, 2.2, 1.9], "range_without_RPBE": [1.7, 1.3, 1.2]}}}, "in_rev-vdW-DF2": {"apart": {"WO2Cl*": "W to 5 Si and 2 W; O to 1 Si (×2)", "WO2*": "W to 5 Si and 2 W; O to 1 Si (×2)", "Cl*": "Cl to 1 Si"}, "along_the_path": {"before": {"eV_against_the_top_on_the_structures_mesh": -0.18, "parting_W1–Cl2_Å": 2.34, "bonded": "W to 3 Si and 1 W; O to 1 Si (×2)"}, "top": {"eV_against_the_top_on_the_structures_mesh": 0.0, "parting_W1–Cl2_Å": 2.66, "bonded": "W to 3 Si and 1 W; Cl to 1 Si; O to 1 Si (×2)"}, "after": {"eV_against_the_top_on_the_structures_mesh": -0.41, "parting_W1–Cl2_Å": 4.52, "bonded": "W to 3 Si and 1 W; Cl to 1 Si; O to 1 Si (×2)"}}, "at_the_top": {"bonds_to_the_slab_Å": {"W1–W(s)": [2.47], "W1–Si(s)": [2.52, 2.74, 2.79], "Cl2–Si(s)": [2.38], "O3–Si(s)": [1.67], "O4–Si(s)": [1.78]}, "own_bonds_Å": {"W1–Cl2": 2.66, "W1–O3": 1.99, "W1–O4": 1.86}, "bader_charge_e": -1.93, "bader_charges_e": {"W1": 1.31, "Cl2": -0.62, "O3": -1.37, "O4": -1.26}, "work_function_eV": {"clean": 4.63, "with_it": 4.84}, "d_band_centre_of_the_bonded_atoms_when_clean_eV": -0.31, "largest_move_of_a_slab_atom_Å": 0.91, "wavenumbers_cm-1": "12 97 117 135 169 197 235 258 449 516 641 685", "structure_Å": "W1 0.00 0.00 1.15; Cl2 0.59 -2.41 2.11; O3 -1.76 -0.79 1.63; O4 0.58 1.67 1.72; W(s) -0.56 0.51 -1.21; Si(s) 1.97 -0.47 -0.35; Si(s) -2.39 -0.81 0.08; Si(s) 0.79 2.48 0.15; Si(s) 0.82 -3.64 0.08"}}, "doubts": ["Some of these results are doubtful; see the notes after them."], "notes_on_the_results": {"doubts": ["WO2* moves distant atoms of the slab by up to 0.41 Å, so its energy may include a change of the face itself.", "On a rigid slab the saddle has no imaginary mode, so its lowest one is left out of the rates.", "The top moves distant atoms of the slab by up to 0.52 Å, so its energy may include a change of the face itself."]}, "run_times": ["a search for a fragment's poses with the learned potential PET-MAD (88 atoms): 747 s on 16 vCPUs (AMD EPYC).", "a search for a step's saddles with the learned potential PET-MAD (88 atoms): 1,084 s on 16 vCPUs (AMD EPYC).", "rev-vdW-DF2 search for a saddle and its ends in our DFT code, with the learned potential PET-MAD choosing the steps, 2 runs (88 atoms): 430 to 635 s each on 16 vCPUs (AMD EPYC).", "rev-vdW-DF2 relaxation of a slab in our DFT code (84 atoms): 26 s on 16 vCPUs (AMD EPYC).", "rev-vdW-DF2 single point on a slab in our DFT code, with a search for lower electronic states, 3 runs (84 to 88 atoms): 16 to 237 s each on 16 vCPUs (AMD EPYC).", "r²SCAN+rVV10 single point on a slab in our DFT code, with a search for lower electronic states, 2 runs (84 to 88 atoms): 82 to 151 s each on 16 vCPUs (AMD EPYC).", "optB88-vdW single point on a slab in our DFT code, with a search for lower electronic states, 2 runs (84 to 88 atoms): 29 to 50 s each on 16 vCPUs (AMD EPYC).", "RPBE single point on a slab in our DFT code, with a search for lower electronic states, 2 runs (84 to 88 atoms): 19 to 25 s each on 16 vCPUs (AMD EPYC).", "searches for saddles and their ends with a learned potential, and not DFT (88 atoms): 25 s on one shared H100.", "rev-vdW-DF2 force constants of an adsorbate by finite differences in our DFT code (88 atoms): 372 s on 16 vCPUs (AMD EPYC)."]}